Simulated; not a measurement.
{"formula": "VRuAs", "space_group": "F-43m", "property": "point defect", "of": {"defect": "Si on As's site"}, "method": {"name": "HSE06 supercell at one k-point, with the atoms held where r²SCAN left them after a search in PBEsol, and corrected for its size", "program": "VASP 6.6.1, with our DFT code for the band gap and the permittivities, and pydefect 0.10.1 for the correction"}, "notes": ["Charges from +1 to −1 were calculated, in a supercell of 48 atoms whose images lie 10.0 Å apart. There, at one mean-value k-point, away from Γ, VASP relaxed eight defect structures with PBEsol, and then, with r²SCAN, the best at each charge that the defect held. A relaxation stops, often at its first step in the second functional, once it is predicted to gain under 4 meV more in the first or 8 meV in the second, and that gain is counted. One that runs out of steps may have up to 50 meV left. The size correction (after Kumagai and Oba) uses a static permittivity of 45.", "This method can miss carriers that trap themselves on low-spin Co in its oxides, so it may miss one on Ru here, and a shallow level may in truth be deep.", "Only the nearest neighbours are listed, so longer bonds may be left out."], "caution": "Some of these results are doubtful; see the notes after them.", "values": {"host_band_gap_eV": 1.16}, "structure": {"cell": {"a": 5.75}, "sites": [["V", "4a", 0, 0, 0], ["Ru", "4c", 0.25, 0.25, 0.25], ["As", "4b", 0.5, 0.5, 0.5]], "relaxed_in": "r²SCAN", "starting_structure": "a calculated one from the Open Quantum Materials Database"}, "ground_state": {"method": "r²SCAN", "program": "our DFT code", "energy_above_hull_meV_per_atom": 0, "magnetic_order": "none"}, "notes_on_the_results": {"notes": ["VASP then ran HSE06 on two of the defect's structures and on the perfect cell, with the atoms held. Those are the states that were stable in r²SCAN or might become so, and the hybrid hasn't tested any other charge. The valence-band top is the perfect cell's highest level, moved by r²SCAN's step from its k-point to the true top, and the gap of 1.2 eV is HSE06's by our DFT code.", "In a hybrid, at least one of this crystal's defects came out stable throughout the gap with its spin spread over many atoms. So the host's own atoms probably take moments in any cell that has spin, which then lies far too low beside those that were run without it. No charge or level here is settled.", "As the Fermi level rises through the gap, the defect's charge seems to go from 0 to −1. (0/−1) came out shallow: no deeper state of its hole was found, and a hydrogen-like model with a calculated band mass of 0.8 free-electron masses binds it by under 0.01 eV. No positive state was found to be stable in the gap.", "Counting from the valence-band top, the study from r²SCAN's energies, in the same gap, has (0/−1) shallow, under 0.01 eV from the valence-band top by a hydrogen-like model.", "At a charge of −1, it has 4 Ru at 2.47 Å and 6 V at 2.85 Å, where As had 4 Ru at 2.49 Å and 6 V at 2.87 Å.", "In HSE06 some of the charge is in a band at a charge of 0, so that state is left out.", "These further numbers aren't settled. A state at a charge of 0 isn't counted, since some of the charge is in a band. If it is counted, then by HSE06's own states, at 0 and −1, (0/−1) lies 0.05 eV above the valence-band top. The energy of so spread a hole depends on the cell. At its one k-point, the perfect crystal's highest filled level lies 0.31 eV below the valence-band top, and the hole gains up to 0.17 eV by exchange with itself.", "The remaining notes are on the crystal's structure and ground state.", "Learned potentials relaxed some other structures of this formula and put them higher, and DFT didn't calculate them, so one may still be lower.", "In r²SCAN, a gap as narrow as this crystal's is often half the real one, or less."], "on_the_method": {"known_error": "Only two deep acceptors' levels were checked, which were 0.06 and 0.13 eV deeper than measured."}}, "run_times": {"this_property": ["Our DFT code, r²SCAN single point (3 atoms, 6×6×6 k-mesh): 5 s on 4 vCPUs (AMD EPYC).", "Our DFT code, HSE06 single point with band energies (3 atoms, 7×7×7 k-mesh, bands at 7 k-points): 45 s on 16 vCPUs (AMD EPYC).", "Our DFT code, r²SCAN single point with band energies (3 atoms, 7×7×7 k-mesh, bands at 4 k-points): 5 s on 4 vCPUs (AMD EPYC).", "Our DFT code, r²SCAN DFPT Γ-point phonons, permittivity and Born charges with their ground state (3 atoms, 8×8×8 k-mesh, further k-points of its own for the field's response): 19 s on 4 vCPUs (AMD EPYC).", "pydefect, finite-size charge corrections, 8 runs: 2 to 3 s each on 4 vCPUs (AMD EPYC), summing to 19 s.", "Its runs, timed or not, include those on the perfect crystal, and the semilocal search for the defect's structures."]}}